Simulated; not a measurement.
{"formula": "HfNiSn", "space_group": "F-43m", "property": "relaxed structure and ground state", "method": {"name": "BLYP", "program": "dft", "in_general": "The crystal is relaxed with density functional theory in a plane-wave PAW code, using BLYP, a GGA functional, with spin. DFT starts from a learned potential's guess (PET-MAD or PET-OMat) where that lies near the starting structure, and from the starting structure too where the guess goes far. A few collinear magnetic orders are tried wherever a moment survives, and the relaxation keeps the starting symmetry unless such an order lowers it. All this is at 0 K, for perfectly ordered crystals, without zero-point energy, spin–orbit coupling, a Hubbard U or long-range dispersion forces."}, "structure": {"cell": {"a": 6.208}, "sites": [["Hf", "4a", 0, 0, 0], ["Ni", "4c", 0.25, 0.25, 0.25], ["Sn", "4b", 0.5, 0.5, 0.5]], "relaxed_in": "BLYP", "starting_structure": "a calculated one from the Materials Project", "before_relaxation": {"space_group": "F-43m", "cell": {"a": 6.069}, "sites": [["Hf", "4a", 0, 0, 0], ["Ni", "4c", 0.25, 0.25, 0.25], ["Sn", "4b", 0.5, 0.5, 0.5]]}}, "values": {"volume_Å3_per_atom": 19.93, "density_g_per_cm3": 9.88, "formation_energy_eV_per_atom": -0.556, "band_gap_eV": 0.39, "least_direct_gap_eV": 1.1, "magnetic_order": "none"}, "notes_on_the_results": {"notes": ["Relaxed HfNiSn: space group F-43m, 3 atoms in the primitive cell, 19.93 Å³ per atom, 9.88 g/cm³", "Neighbours: Hf has 4 Ni at 2.69 Å and 6 Sn at 3.10 Å. Ni has 4 Hf at 2.69 Å and 4 Sn at 2.69 Å. Sn has 4 Ni at 2.69 Å and 6 Hf at 3.10 Å.", "Formation energy: −0.556 eV per atom, from hcp Hf (space group P6_3/mmc), ferromagnetic fcc Ni (space group Fm-3m) and grey Sn (space group Fd-3m).", "Magnetism: no moments survive from a start with parallel spins.", "Band gap (BLYP): 0.39 eV, indirect, from Γ to X. The least direct gap is 1.10 eV, at X."]}, "run_times": {"this_calculation": ["BLYP single point, 3 runs (3 atoms): from 2 s (864 k-points) to 5 s (6×6×6 k-mesh, spin-polarised) on 4 vCPUs (AMD EPYC), summing to 9 s.", "BLYP relaxation (3 atoms, 7×7×7 k-mesh, 6 steps): 9 s on 4 vCPUs (AMD EPYC).", "BLYP single point with band energies, 3 runs (3 atoms, 7×7×7 k-mesh): from 1 s (bands at 12 k-points) to 2 s (bands at 73 k-points) on 4 vCPUs (AMD EPYC), summing to 4 s.", "Together these used 88 vCPU-seconds."]}}